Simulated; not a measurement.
{"material": "amorphous Ta₄₅W₃₅Ti₂₀ oxide", "nominal_atomic_percent": {"O": 72.03, "Ta": 12.59, "Ti": 5.59, "W": 9.79}, "how_its_cells_were_made": "The learned potential PET-MAD-S 1.6 cooled 6 melts of about 101 atoms (starting temperature 4300 to 4500 K) at 95 to 99 K/ps, with its pressure corrected to DFT's, to 45% of their starting temperature, and then to 300 K in a few ps. VASP, in r²SCAN+rVV10 without spin, then relaxed each glass's atoms and volume at 0 K. Springs kept the hot anions from pairing. So fast a quench leaves more disorder than a real glass has, and the composition may really crystallise or unmix.", "cell": "Number 4 of 6. One cell's values scatter about the glass's.", "atoms_in_the_cell": {"O": 72, "Ta": 12, "Ti": 6, "W": 10}, "structure": {"method": "A learned potential's quench, last relaxed in r²SCAN+rVV10 by our DFT code.", "cubic_cell_side_angstrom": 11.527, "positions_angstrom": {"O": [[7.07, 9.31, 6.58], [6.56, 1.34, 8.11], [8.33, 10.56, 3.09], [11.05, 7.39, 9.8], [8.38, 0.26, 6.94], [7.39, 7.61, 4.44], [8.68, 3.77, 2.49], [6.95, 8.53, 11.03], [1.16, 5.79, 11.19], [3.53, 9.89, 1.75], [10.57, 10.44, 8.69], [5.91, 3.24, 1.9], [10.92, 2.3, 2.37], [8.62, 2.9, 10.89], [1.89, 3.55, 2.53], [4.78, 11.27, 7.17], [6.68, 10.31, 8.82], [9.58, 5.58, 9.14], [9.19, 0.84, 4.63], [6.13, 2.29, 10.65], [11.0, 0.71, 6.68], [11.51, 1.21, 9.57], [7.2, 4.17, 8.68], [10.19, 8.67, 3.27], [4.04, 5.14, 3.55], [10.93, 10.08, 11.04], [9.24, 2.39, 8.1], [7.52, 5.88, 10.75], [10.51, 6.82, 1.02], [1.21, 9.82, 5.49], [10.22, 0.94, 0.35], [6.16, 11.28, 0.06], [2.71, 3.99, 9.96], [6.51, 11.48, 5.24], [8.26, 3.09, 5.84], [9.6, 7.5, 6.09], [2.84, 1.34, 9.21], [3.07, 6.73, 1.16], [1.18, 8.36, 2.02], [10.38, 4.23, 0.57], [1.48, 4.41, 5.26], [5.81, 6.33, 1.4], [1.75, 8.73, 10.74], [3.55, 2.71, 5.97], [10.83, 3.12, 5.76], [4.11, 10.41, 9.59], [2.0, 0.61, 2.36], [6.11, 7.0, 9.06], [10.16, 10.0, 5.86], [7.84, 1.46, 1.63], [6.6, 5.07, 3.78], [0.06, 11.1, 3.54], [5.7, 0.31, 2.61], [0.07, 8.49, 7.7], [4.54, 8.51, 11.27], [1.31, 2.87, 7.68], [3.84, 4.25, 0.98], [8.54, 7.61, 8.34], [0.01, 4.02, 9.72], [7.17, 6.13, 6.82], [1.3, 1.69, 4.56], [9.36, 5.04, 4.73], [11.23, 5.67, 6.91], [0.04, 6.17, 3.7], [4.4, 6.07, 10.5], [4.09, 1.31, 1.03], [7.04, 2.38, 3.98], [1.27, 2.31, 0.1], [1.58, 10.25, 8.53], [3.49, 11.21, 4.19], [1.98, 0.31, 6.61], [8.57, 0.54, 9.82]], "Ta": [[10.37, 7.05, 7.89], [7.54, 2.41, 9.33], [10.93, 5.45, 10.79], [9.97, 10.52, 4.12], [5.79, 9.91, 10.45], [3.18, 11.36, 8.25], [5.92, 1.59, 0.85], [2.84, 8.46, 0.7], [0.27, 10.5, 6.98], [9.39, 2.58, 1.05], [1.42, 2.74, 9.6], [7.29, 0.52, 3.66]], "Ti": [[5.92, 6.97, 11.13], [1.76, 11.37, 4.57], [11.16, 4.95, 5.27], [0.28, 9.1, 9.69], [3.03, 5.3, 11.26], [3.82, 11.51, 2.39]], "W": [[5.05, 4.87, 2.21], [10.27, 0.11, 10.21], [6.69, 11.17, 7.15], [7.94, 4.0, 4.1], [11.25, 7.46, 2.49], [1.14, 2.17, 1.89], [9.55, 1.9, 6.41], [7.58, 6.0, 8.94], [1.86, 2.78, 5.93], [7.78, 7.68, 6.1]]}}, "density": {"method": "The volume that VASP's r²SCAN+rVV10 gave after the learned potential's quench.", "known_error": "It was 4% from the measured density (root mean square) in 45 oxide glasses and dense films.", "g_per_cm3": 5.91}, "thermal_conductivity": {"method": "Calculated by the harmonic theory of Allen and Feldman, in r²SCAN+rVV10 without spin, by our plane-wave PAW DFT code. That relaxed the cell's atoms again at its volume, to 0.003 eV/Å, and found its force constants by perturbation theory, at 500 eV and Γ. They were interpolated to 4×4×4 wavevectors, with the long-ranged forces of the Born charges. A mode's diffusivity sums its couplings to the others by the heat flux, and we gave that sum's delta function a Gaussian's standard deviation of 1.1 meV, which is four spacings of the lower half of the modes. The modes have Bose–Einstein statistics, and the structure is frozen at every temperature. Anharmonicity, the long free paths of sound waves, any electrons' heat and a film's interfaces are left out.", "known_error": "It usually reads low, and it failed its check on films. For about 55 bulk oxide glasses at room temperature, it gave a median 0.8 of the measured value, and 0.65 to 1.1 for eight in ten. About a quarter of those were measured as diffusivities, which we multiplied by our own heat capacities. For 19 oxide and nitride films the median was 0.8 too, but that range was 0.5 to 1.6, and it predicted the changes between one laboratory's films no better than assuming none. In–Zn and In–Ga–Zn oxides read 0.45 to 0.75, and no oxide of Hf or Zr could be checked. Other temperatures are nearly unchecked, and the cold values can be much lower still, as Si₃N₄'s was at 100 K.", "cautions": ["Some of these results are doubtful; see the notes after them."], "at_300_k_w_per_m_k": 0.568, "along_x_y_and_z_at_300_k_w_per_m_k": [0.562, 0.594, 0.548], "by_temperature_w_per_m_k": {"100 K": 0.3, "150 K": 0.402, "200 K": 0.474, "250 K": 0.528, "300 K": 0.568, "400 K": 0.621, "500 K": 0.653, "600 K": 0.673}, "notes_on_the_results": {"cautions": ["In this cell, some interpolated modes away from Γ are imaginary, and are left out."]}}, "dielectric_response": {"method": "Perturbation theory in r²SCAN+rVV10 by our DFT code, on a shifted 2×2×2 mesh, with the ions' part from the harmonic modes at Γ. One soft mode can dominate that part in a cell.", "known_error": "These weren't themselves checked against measurements. In 356 oxide cells both constants were a median 2% above those of a method in VASP, whose static constant erred by about 25% against measured oxides. That one was 1.6 to 1.8 times too high for five of nine films with much La or Zr, and only 0.4 to 0.6 of the four highest measured constants, those of Nb₂O₅, SrTa₂O₆, LaLuO₃ and a bismuth borate.", "electronic_dielectric_constant": 4.02, "static_dielectric_constant": 17.4, "mean_born_charges_e": {"O": -2.3, "Ta": 6.4, "Ti": 5.18, "W": 5.75}}, "run_times": ["r²SCAN+rVV10 relaxation, perturbation theory with a field and Allen–Feldman sums in our DFT code (100 atoms): 586 s on 16 vCPUs (AMD EPYC)."]}